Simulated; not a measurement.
{"formula": "Y6As3TeSe2", "space_group": "C2/m", "property": "electric field gradients and quadrupole couplings", "method": {"name": "r²SCAN+rVV10", "program": "dft", "known_error": "In our tests on 74 crystals, 83 quadrupole couplings of various elements lay typically 10% from the measured ones, and within 25% four times in five, though small ones can be far off."}, "notes": ["The gradients are for atoms at rest. Vzz is the tensor's principal value of largest size. A coupling is the size of eQVzz/h, for the isotope's tabulated quadrupole moment Q (Stone, IAEA, INDC(NDS)-0833, 2021). A site's number counts its element's sites in the structure's order.", "Spin–orbit coupling is left out, which can move the gradients at and beside Te. In our tests it moved some heavy elements' by next to nothing, and Bi's in Bi₂Se₃ by over half."], "caution": "Some of these results are doubtful; see the notes after them.", "structure": {"cell": {"a": 18.063, "b": 4.117, "c": 8.308, "beta": 103.89}, "sites": [["Y", "4i", 0.1642, 0, 0.0909], ["Y", "4i", 0.1746, 0, 0.5781], ["Y", "4i", 0.4978, 0, 0.7699], ["As", "2a", 0, 0, 0], ["As", "4i", 0.335, 0, 0.668], ["Te", "2c", 0, 0, 0.5], ["Se", "4i", 0.3324, 0, 0.1656]], "relaxed_in": "r²SCAN+rVV10", "starting_structure": "a calculated one from the Alexandria database"}, "values": {"sites": {"Y1": {"Vzz_1e21_V_per_m2": 0.44, "asymmetry": 0.39}, "Y2": {"Vzz_1e21_V_per_m2": -1.73, "asymmetry": 0.23}, "Y3": {"Vzz_1e21_V_per_m2": 1.88, "asymmetry": 0.15}, "As1": {"Vzz_1e21_V_per_m2": 2.62, "asymmetry": 0.22, "Vzz_axis": "along a", "isotope": "75As", "quadrupole_coupling_size_MHz": 19.7, "highest_NQR_line_MHz": 9.93}, "As2": {"Vzz_1e21_V_per_m2": 1.33, "asymmetry": 0.87, "Vzz_axis": "at 77° to its shortest bond (to Y)", "isotope": "75As", "quadrupole_coupling_size_MHz": 10.0, "highest_NQR_line_MHz": 5.61}, "Te": {"Vzz_1e21_V_per_m2": 1.76, "asymmetry": 0.08}, "Se": {"Vzz_1e21_V_per_m2": -0.46, "asymmetry": 0.97}}}, "ground_state": {"method": "r²SCAN+rVV10", "program": "dft", "energy_above_hull_meV_per_atom": 17, "magnetic_order": "none"}, "notes_on_the_results": {"notes": ["At As2, a coarser mesh of k-points changes the gradient by 6%.", "By Löwdin's projections, As1's p orbital along the axis of Vzz holds 1.35 electrons, and the two across it 1.35 each on average; As2's p orbital along the axis of Vzz holds 1.36 electrons, and the two across it 1.35 each on average. These counts move charge from anions to cations, so they compare only between sites with like neighbours, and to about 0.03 electron. In our tests an imbalance of under 0.2 electron followed the gradient poorly.", "At Y1, Y2, Y3, Te and Se, a coarser mesh of k-points may change the gradient by up to a quarter, or by 0.04 × 10²¹ V/m² where it is small.", "Where the asymmetry is near 1, Vzz's sign and axis say little."]}, "run_times": {"this_property": ["r²SCAN+rVV10 single point with electric field gradients, 2 runs (12 atoms): 15 s (288 k-points) and 30 s (648 k-points) on 16 vCPUs (AMD EPYC).", "r²SCAN+rVV10 single point (12 atoms, 288 k-points): 19 s on 16 vCPUs (AMD EPYC).", "Together these used 17 vCPU-minutes."]}}